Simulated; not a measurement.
{"formula": "BaLa2Ru", "space_group": "R3m", "property": "plasma frequency and Fermi velocity", "method": {"name": "r²SCAN", "program": "The DFT code and BoltzTraP2 26.3.1", "known_error": "In our tests on 28 metals, its plasma frequencies missed the measured ones by 13% in the median and were mostly too high, most of all in the magnets Fe and FeSn, at 1.7 and 2.6 times the measured."}, "notes": ["BoltzTraP2 interpolated the bands from 1008 irreducible k-points. The sums over the Fermi surface are at 300 K, without spin–orbit coupling. The plasma frequency is Drude's, unscreened. All electrons are taken to have one mean free path λ, which isn't calculated. Correlations that make electrons heavier are left out.", "These are the figures of the magnetic order that is given, and can change much with that order.", "The remaining notes are on the crystal's structure and ground state.", "r²SCAN can give a metal moments that are too large, or that the real one lacks, and can choose the wrong order."], "values": {"plasma_frequency_eV": 1.46, "rms_fermi_velocity_1e5_m_per_s": 2.8, "resistivity_times_mean_free_path_1e-16_ohm_m2": 70.2, "lowest_plasma_frequency_eV": 1.45, "highest_plasma_frequency_eV": 1.48, "resistivity_times_mean_free_path_along_best_axis_1e-16_ohm_m2": 67.5, "resistivity_times_mean_free_path_along_worst_axis_1e-16_ohm_m2": 76.4, "spin_polarisation_of_current_percent": 52}, "structure": {"cell": {"a": 4.278, "c": 29.659}, "sites": [["Ba", "3a", 0, 0, 0], ["La", "3a", 0, 0, 0.2174], ["La", "3a", 0, 0, 0.4543], ["Ru", "3a", 0, 0, 0.8356]], "relaxed_in": "r²SCAN", "starting_structure": "a calculated one from the Alexandria database"}, "ground_state": {"method": "r²SCAN", "program": "dft", "energy_above_hull_meV_per_atom": null, "magnetic_order": "ferromagnetic"}, "notes_on_the_results": {"notes": ["The plasma frequency is 1.45 eV in the ab plane and 1.48 along c, with a root mean square of 1.46.", "The resistivity times λ is 67.5 × 10⁻¹⁶ Ω m² in the ab plane and 76.4 along c, with a harmonic mean of 70.2.", "The mean plasma frequency is 1.27 eV for the majority spin and 0.72 eV for the minority spin, which add in squares. In these sums the two spins have 0.20 and 0.21 states per eV and atom, with root-mean-square velocities of 3.46 and 1.94 × 10⁵ m/s. With one relaxation time, the current's spin polarisation is 52%, in favour of the majority spin."]}, "run_times": {"this_property": ["r²SCAN single point with band energies, 7 runs (4 atoms, 1,728 k-points, spin-polarised): from 48 s (bands at 66 k-points) to 2.0 min (bands at 1,008 k-points) on 16 vCPUs (Intel Xeon), summing to 9.5 min.", "BoltzTraP2, band interpolation and Boltzmann transport, 4 runs (4 atoms, 7 bands): from 3 s (66 irreducible k-points) to 9 s (1,008 irreducible k-points) on 4 vCPUs (AMD EPYC), summing to 21 s.", "Together these used 2.6 vCPU-hours."]}}